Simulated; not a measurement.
{"formula": "YCu", "space_group": "Pm-3m", "property": "a structure, formation energy and energy above competing phases from up to four learned potentials", "method": {"name": "a look by learned potentials, starting from the crystal as relaxed in r²SCAN", "program": "UPET 0.3.1; MACE 0.3.16; ASE 3.30", "run_in": "the learned potential PET-MAD", "as_run": ["Learned potentials relaxed the crystal again, with its symmetry kept, so the structure and all values here come from their relaxations and not from DFT's. They give no moments and no gap. This is PET-MAD's structure."], "in_general": "Up to four learned potentials, and not DFT, relax the crystal, its elements and its likeliest competing phases: PET-MAD 1.6 and PET-OMATPES, which learned r²SCAN, and PET-OMat and MACE-MPA-0, which learned PBE. The first that suits it gives the values. None has dispersion or tells magnetic orders apart. For nine in ten dense, nonmagnetic crystals, volume was within 1% of r²SCAN's, and energy above competing phases within 25 meV per atom. ASE relaxes each structure, and our own scripts compare their energies. A gas is taken as a solid, with a fixed correction to r²SCAN's gas in the potentials that learned that functional."}, "notes": ["potential | learned from | space group | volume (Å³ per atom) | formation energy (eV per atom) | height above the lowest mixture (meV per atom) | height above the formula's lowest other listed structure (meV per atom)", "Fixed settings of the potentials' relaxations of a crystal and its competing phases, unless a run says otherwise: BFGS moves the atoms and the cell together, in steps of up to 0.15 Å, until the forces are under 0.003 eV/Å or ten energies in a row lie within 0.04 meV per atom. It stops after 300 steps, or fewer in a cell of over 20 atoms, and has then settled only if its energy moved by under 2 meV per atom in the last fifth of those steps."], "values": {"volume_in_a_learned_potential_at_its_own_relaxed_structure_in_Å³_per_atom": 20.77, "formation_energy_in_a_learned_potential_at_its_own_relaxed_structures_in_eV_per_atom": -0.23, "energy_above_competing_phases_in_a_learned_potential_at_its_own_relaxed_structures_in_meV_per_atom": 31}, "structure": {"cell": {"a": 3.463}, "sites": [["Y", "1a", 0, 0, 0], ["Cu", "1b", 0.5, 0.5, 0.5]], "relaxed_in": "r²SCAN", "starting_structure": "a calculated one from the Materials Project"}, "notes_on_the_results": {"notes": ["Learned potentials relaxed the crystal again, with its symmetry kept, so the structure and all values here come from their relaxations and not from DFT's. They give no moments and no gap. This is PET-MAD's structure.", "Relaxed YCu: space group Pm-3m, 2 atoms in the primitive cell, 20.77 Å³ per atom, 6.10 g/cm³", "{\"group\": \"Pm-3m\", \"cell\": {\"a\": 3.463}, \"sites\": [[\"Y\", \"1a\", 0, 0, 0], [\"Cu\", \"1b\", 0.5, 0.5, 0.5]]}", "Neighbours: Y has 8 Cu at 3.00 Å and 6 Y at 3.46 Å. Cu has 8 Y at 3.00 Å and 6 Cu at 3.46 Å.", "PET-MAD | r²SCAN | Pm-3m | 20.77 | −0.230 | −7 | 31", "PET-OMATPES | r²SCAN | Pm-3m | 20.74 | −0.242 | −27 | 10", "PET-OMat | PBE | Pm-3m | 20.91 | −0.254 | −26 | 12", "MACE-MPA-0 | PBE | Pm-3m | 21.34 | −0.245 | −21 | 12", "Each potential's energies are on its own scale. It relaxed the elements too, and the listed phases that were likeliest to compete: 11 compounds of other formulas and 2 other structures of this formula. In PET-MAD the energy above these competing phases is 31 meV per atom, which is the height above the lowest other listed structure.", "In PET-MAD, PET-OMATPES and MACE-MPA-0, the lowest mixture is 57% Y₃Cu₅ (from OQMD, space group Cmcm) and 43% Y₂Cu (structure by analogy, space group Pnma), by atoms. In PET-OMat, it is 62% Y₂Cu₃ (from Alexandria, space group Cmcm) and 38% Y₂Cu (structure by analogy, space group Pnma), by atoms. In PET-MAD and MACE-MPA-0, the formula's lowest other listed structure is YCu (structure by analogy, space group Cmcm). In PET-OMATPES and PET-OMat, it is YCu (from the Materials Project, space group Pnma).", "Relaxing the crystal took 0 steps in PET-MAD, 2 steps in PET-OMATPES, 2 steps in PET-OMat and 2 steps in MACE-MPA-0."]}, "run_times": {"this_calculation": ["The learned potentials MACE-MPA-0, PET-MAD, PET-OMat and PET-OMATPES, relaxation in each, 17 runs: from 20 s (2 atoms) to 46 s (16 atoms) on 4 vCPUs (AMD EPYC), summing to 9.5 min."]}}